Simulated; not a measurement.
{"guest": "Ag", "face": "MnP-type RhSi(011)", "about": "Ag in place of Si, from the face inwards. That bears on whether it gathers at the face of a growing film of RhSi, or is buried in it. The face was cut from the crystal with a = 5.57, b = 3.11, c = 6.39 Å, with Si outermost.", "method": "Plane-wave PAW DFT in VASP 6.6.1, with its usual datasets at 450 eV. rev-vdW-DF2 made the structures, from the proposals of the learned potential PET-MAD. RPBE, BEEF-vdW and r²SCAN+rVV10 are single points on those, with all lengths scaled to each one's own lattice. The face is an ideal one, in a small cell with no other defect, and energies are electronic unless they say otherwise. The slab is Rh32Si32, 9.8 Å thick with its lowest 20 atoms held, in a cell of 0.79 nm² by 23.6 Å. Its k-mesh is 3×3 for structures and 4×4 shifted for energies, which are extrapolated from a Gaussian smearing of 0.2 eV, and have a dipole correction. The slab's runs have no spin, and each state was tested for a magnet from one start in rev-vdW-DF2. Against rev-vdW-DF2's, lengths are +0.8% in RPBE, +0.5% in BEEF-vdW, -0.5% in r²SCAN+rVV10. The guest is counted from solid Ag, and the atom that it replaces from solid Si, which needn't be in equilibrium with this compound.", "search": "One Si atom was replaced in each of 4 of its planes. At each site, PET-MAD relaxed 32 starts up to 1.5 Å off the site, and DFT the lowest one or two that stayed within 2.4 Å of it and left the other atoms on theirs. Any structure in which whole planes of the film had slid was set aside, even if lower, since these values are for the unfaulted film. The guest may be lower between the atoms, on top of the face, or where a neighbour has filled the site, none of which is sought here, and nor is any barrier.", "known_errors": ["Our check against measurements, mostly quoted ones, had only lone atoms in pure metals, with no halogen and only two on a lattice site. It added the interstitials' zero-point energies. For the deepest H's energy against the enthalpy of solution in the bulk, in 14 cases (H), rev-vdW-DF2 was off by a mean 0.11 eV (24% of their mean size), and by 21% in the changes between them, which met our mark. The first figure is 42% in RPBE, 52% in BEEF-vdW and 23% in r²SCAN+rVV10. For the face's state against the deepest, beside the enthalpy of segregation, in 15 cases (C, S, Si and H), rev-vdW-DF2 was off by a mean 0.29 eV (23% of their mean size), and by 56% in the changes between them, which missed our mark. The first figure is 25% in RPBE, 25% in BEEF-vdW and 30% in r²SCAN+rVV10. Those on a lattice site were off by 0.70 eV (50%) and 0.75 eV (79%), against measurements that we had marked beforehand as weak.", "In random samples, the differences between a case's states and tops moved by a mean 0.01 eV (1% of their mean size) and at most 0.10 eV, in 174 cases, with two more k-points each way in rev-vdW-DF2. Lone atoms' formation energies then moved by a mean 0.01 eV (1% of their mean size) and at most 0.14 eV, in 171 cases. The Bader charges' grid wasn't tested.", "Our DFT code, a second code with its own datasets, differed on the energies between states and tops by a mean 0.02 eV (1% of their mean size) and at most 0.14 eV, in 122 cases, and in r²SCAN+rVV10 by a mean 0.02 eV (1% of their mean size) and at most 0.15 eV, in 122 cases. It didn't repeat the formation energies.", "On lattice sites, a larger slab moved those differences in rev-vdW-DF2 by a mean 0.11 eV (13% of their mean size) and at most 0.53 eV, in 18 cases, and the formation energies by a mean 0.09 eV (5% of their mean size) and at most 0.59 eV, in 20 cases.", "Between the atoms, a larger slab moved those differences in rev-vdW-DF2 by a mean 0.08 eV (4% of their mean size) and at most 0.37 eV, in 9 cases, and the formation energies by a mean 0.05 eV (4% of their mean size) and at most 0.20 eV, in 9 cases.", "With three times the starts, on the same potential, 1 of 119 states and 1 of 15 tops were new or over 0.05 eV lower."], "sites": [{"site_under_the_outermost_atoms_Å": 0.0, "the_guest_lies": "in the site", "formation_energy_eV": {"rev-vdW-DF2": 1.72, "RPBE": 1.55, "BEEF-vdW": 1.47, "r²SCAN+rVV10": 1.87, "range": "0.40 eV, 24% of their mean size", "signs": "agree"}, "energy_over_that_at_4.2_Å_eV": {"rev-vdW-DF2": -1.7, "RPBE": -1.88, "BEEF-vdW": -1.95, "r²SCAN+rVV10": -1.8, "range": "0.25 eV, 14% of their mean size", "signs": "agree"}, "in_rev-vdW-DF2": {"move_off_the_site_Å": 0.71, "height_over_the_clean_face's_outermost_atoms_Å": 0.71, "nearest_neighbours_Å": {"Rh": [2.72, 2.76, 2.78, 2.82], "Si": [2.81]}, "bader_charge_e": 0.04, "largest_move_of_a_film_atom_Å": 0.15, "it_and_its_neighbours_Å": "Ag 0.00 0.00 0.71; Rh -2.33 0.51 -0.60; Rh 2.35 0.52 -0.64; Rh 1.08 -2.00 -0.90; Si -1.25 -1.52 -1.29; Rh -0.17 2.35 -0.85"}}, {"site_under_the_outermost_atoms_Å": 1.4, "the_guest_lies": "beside or over the vacancy, rather than in it", "formation_energy_eV": {"rev-vdW-DF2": 2.75, "RPBE": 2.45, "BEEF-vdW": 2.43, "r²SCAN+rVV10": 2.92, "range": "0.49 eV, 19% of their mean size", "signs": "agree"}, "energy_over_that_at_4.2_Å_eV": {"rev-vdW-DF2": -0.67, "RPBE": -0.98, "BEEF-vdW": -0.99, "r²SCAN+rVV10": -0.75, "range": "0.32 eV, 38% of their mean size", "signs": "agree"}, "in_rev-vdW-DF2": {"move_off_the_site_Å": 2.26, "height_over_the_clean_face's_outermost_atoms_Å": 0.87, "nearest_neighbours_Å": {"Si": [2.51], "Rh": [2.68, 2.74, 2.78]}, "bader_charge_e": -0.05, "largest_move_of_a_film_atom_Å": 0.22, "it_and_its_neighbours_Å": "Ag 0.00 0.00 0.87; Si 1.50 1.70 -0.21; Rh 0.50 -2.27 -0.48; Rh -2.14 -0.34 -0.79; Rh -0.77 2.19 -0.66"}}, {"site_under_the_outermost_atoms_Å": 2.6, "the_guest_lies": "in the site", "formation_energy_eV": {"rev-vdW-DF2": 3.31, "RPBE": 3.26, "BEEF-vdW": 3.22, "r²SCAN+rVV10": 3.53, "range": "0.31 eV, 9% of their mean size", "signs": "agree"}, "energy_over_that_at_4.2_Å_eV": {"rev-vdW-DF2": -0.12, "RPBE": -0.17, "BEEF-vdW": -0.2, "r²SCAN+rVV10": -0.14, "range": "0.08 eV, 51% of their mean size", "signs": "agree"}, "in_rev-vdW-DF2": {"move_off_the_site_Å": 0.26, "height_over_the_clean_face's_outermost_atoms_Å": -2.3, "nearest_neighbours_Å": {"Rh": [2.64, 2.65, 2.66, 2.68, 2.7, 2.72], "Si": [2.74, 2.75, 2.81, 3.21]}, "bader_charge_e": -0.04, "largest_move_of_a_film_atom_Å": 0.54, "it_and_its_neighbours_Å": "Ag 0.00 0.00 -2.30; Rh 0.30 1.24 0.01; Rh 0.15 -2.45 -3.31; Rh -1.00 2.21 -3.41; Rh -1.06 -1.41 -0.29; Rh -2.31 -0.41 -3.65; Rh 2.35 -0.53 -3.57; Si 2.47 0.73 -1.35; Si 1.26 1.58 -4.16; Si 1.24 -0.95 0.03; Si -1.98 0.71 0.12"}}, {"site_under_the_outermost_atoms_Å": 4.2, "the_guest_lies": "in the site", "formation_energy_eV": {"rev-vdW-DF2": 3.42, "RPBE": 3.43, "BEEF-vdW": 3.42, "r²SCAN+rVV10": 3.67, "range": "0.25 eV, 7% of their mean size", "signs": "agree"}, "in_rev-vdW-DF2": {"move_off_the_site_Å": 0.08, "height_over_the_clean_face's_outermost_atoms_Å": -4.21, "nearest_neighbours_Å": {"Rh": [2.59, 2.62, 2.62, 2.63, 2.64, 2.65], "Si": [2.65, 2.66, 3.11]}, "bader_charge_e": -0.09, "largest_move_of_a_film_atom_Å": 0.26, "it_and_its_neighbours_Å": "Ag 0.00 0.00 -4.21; Rh -0.15 2.45 -3.39; Rh -2.36 0.48 -3.19; Rh 1.05 -2.28 -3.47; Rh -0.08 -1.41 -6.43; Rh 1.22 1.21 -6.22; Rh 2.41 0.29 -3.16; Si -1.23 -1.72 -2.62; Si -2.27 -0.88 -5.29; Si -1.04 0.77 -7.05"}}], "run_times": ["rev-vdW-DF2 single points on a crystal at several volumes in VASP, 3 runs (1 to 8 atoms): 347 to 872 s each on 16 vCPUs (AMD EPYC).", "RPBE single points on a crystal at several volumes in VASP, 3 runs (1 to 8 atoms): 23 to 295 s each on 16 vCPUs (AMD EPYC).", "BEEF-vdW single points on a crystal at several volumes in VASP, 3 runs (1 to 8 atoms): 395 to 846 s each on 16 vCPUs (AMD EPYC).", "r²SCAN+rVV10 single points on a crystal at several volumes in VASP, 3 runs (1 to 8 atoms): 118 to 819 s each on 16 vCPUs (AMD EPYC).", "a search with the learned potential PET-MAD, 5 runs (64 atoms): 43 to 56 s each on 16 vCPUs (AMD EPYC).", "rev-vdW-DF2 relaxation of a slab in VASP, with the learned potential PET-MAD choosing the steps, 6 runs (64 atoms): 779 to 1,386 s each on 16 vCPUs (AMD EPYC, Intel Xeon).", "rev-vdW-DF2 single point on a slab in VASP, with Bader's charges by critic2, 5 runs (64 atoms): 576 to 756 s each on 16 vCPUs (AMD EPYC, Intel Xeon).", "RPBE, BEEF-vdW and r²SCAN+rVV10 single points on a slab in VASP, 5 runs (64 atoms): 2,143 to 5,206 s each on 16 vCPUs (AMD EPYC, Intel Xeon).", "rev-vdW-DF2 test for spin in VASP, 5 runs (64 atoms): 1,634 to 10,271 s each on 16 vCPUs (AMD EPYC, Intel Xeon)."]}